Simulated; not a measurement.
{"formula": "C15H13NO", "space_group": "Cc", "property": "band gap under pressure", "method": {"name": "r²SCAN+rVV10, from cells of slightly less and more volume with the shape and atoms relaxed, at 0 K", "program": "dft", "known_error": "In our tests of r²SCAN on nine mostly stiff crystals without moments, the gap's dE/d ln V was on average 1.0 eV from the measured one and its dE/dP 7 meV per GPa, though a soft crystal's error per GPa can be many times that."}, "notes": ["Its molecules, chains or layers are only weakly bound to one another, so the modulus, and any slope per GPa, is rough.", "The remaining notes are on the crystal's structure and ground state.", "In a crystal of molecules, the gap in r²SCAN+rVV10 was typically 35 to 45% narrower than by G₀W₀ in our tests."], "caution": "Some of these results are doubtful; see the notes after them.", "structure": {"cell": {"a": 16.596, "b": 4.801, "c": 15.175, "beta": 117.58}, "sites": [["C", "4a", 0, 0.0179, 0], ["C", "4a", 0.0157, 0.312, 0.6189], ["C", "4a", 0.0253, 0.1712, 0.9396], ["C", "4a", 0.0458, 0.4793, 0.1907], ["C", "4a", 0.0583, 0.1884, 0.5633], ["C", "4a", 0.1084, 0.1134, 0.9411], ["C", "4a", 0.1408, 0.2479, 0.5644], ["C", "4a", 0.165, 0.0961, 0.5022], ["C", "4a", 0.2483, 0.0599, 0.8165], ["C", "4a", 0.2981, 0.087, 0.269], ["C", "4a", 0.3744, 0.2303, 0.1285], ["C", "4a", 0.4047, 0.0191, 0.2004], ["C", "4a", 0.4144, 0.4679, 0.5109], ["C", "4a", 0.4304, 0.3133, 0.0884], ["C", "4a", 0.49, 0.1046, 0.7313], ["H", "4a", 0.1117, 0.3835, 0.214], ["H", "4a", 0.1286, 0.2339, 0.8941], ["H", "4a", 0.1847, 0.4104, 0.6122], ["H", "4a", 0.1808, 0.0306, 0.2895], ["H", "4a", 0.2289, 0.1405, 0.5018], ["H", "4a", 0.2851, -0.0227, 0.3967], ["H", "4a", 0.2427, 0.2832, 0.8028], ["H", "4a", 0.308, 0.3225, 0.1047], ["H", "4a", 0.3504, 0.2853, 0.7562], ["H", "4a", 0.354, 0.4901, 0.9403], ["H", "4a", 0.4044, 0.2617, 0.5352], ["H", "4a", 0.4823, 0.1645, 0.3923], ["H", "4a", 0.5118, 0.2664, 0.7876], ["O", "4a", 0.2938, 0.3425, 0.2583], ["N", "4a", 0.3501, 0.0772, 0.743]], "relaxed_in": "r²SCAN+rVV10", "starting_structure": "a measured one from the Crystallography Open Database"}, "values": {"gap_slope_with_pressure_meV_per_GPa": -106, "gap_slope_with_log_volume_eV": 1.26, "least_direct_gap_slope_with_log_volume_eV": 0.64, "hydrostatic_bulk_modulus_GPa": 11.9}, "ground_state": {"method": "r²SCAN+rVV10", "program": "dft", "energy_above_hull_meV_per_atom": 137, "band_gap_eV": 3.0, "magnetic_order": "none"}, "notes_on_the_results": {"notes": ["With 2% less and more volume (steps of 0.02 in ln V), and the shape and atoms relaxed, the pressure changes by +0.26 and −0.21 GPa, which is a bulk modulus of 11.9 GPa. Each 1% of volume changes a by 0.41%, b by 0.14% and c by 0.25%, and the angles too.", "The r²SCAN+rVV10 gap changes by −26 meV when squeezed and by +24 meV when stretched, so dE/d ln V is 1.26 eV and dE/dP is −106.1 meV per GPa.", "The least direct gap changes by −13 meV when squeezed and by +13 meV when stretched, so its dE/d ln V is 0.64 eV and its dE/dP is −54.4 meV per GPa.", "A slope of under 1 eV in the volume is within the method's error, so even its sign is unsure.", "The remaining notes are on the crystal's structure and ground state.", "Its volume ends 8% smaller than in the measured structure from which it began. The calculation leaves out thermal and zero-point expansion."]}, "run_times": {"this_property": ["r²SCAN+rVV10 relaxation in a fixed cell, 9 runs (60 atoms, 80 k-points): from 48 s (6 steps) to 4.1 min (10 steps) on 16 vCPUs, summing to 19 min.", "r²SCAN+rVV10 single point with band energies, 3 runs (60 atoms, bands at 27 k-points): from 17 s (20 k-points) to 33 s (24 k-points) on 16 vCPUs (Intel Xeon), summing to 79 s.", "Together these used 5.3 vCPU-hours."]}}